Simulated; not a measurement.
{"film": "amorphous In–Zn oxide (In:Zn = 1:1)", "defect": "one added H", "series": "Added H atoms in amorphous In–Zn oxide (In:Zn = 1:1), from site to site", "method": "Plane-wave PAW DFT in our DFT code, at the one k-point (¼, ¼, ¼) and at the film's own fixed lattice. r²SCAN found the structures, with the middle of a smooth cutoff at 330 eV in the searches and then at 540 eV. HSE06, DD-PBE0 and HISS are single points at those structures, at 510 eV. DD-PBE0 has 1/ε∞ = 0.248 of exact exchange, by the film's calculated ε∞, and HISS is a double range-separated hybrid. An even number of electrons was relaxed without spin, and then tested for a lower magnetic state in r²SCAN, but in the hybrids only at saddles with a narrow gap. \"HSE06, relaxed\" is no single point, but has each structure converged again in HSE06. At each charge DFT relaxed starting structures about the site, and for a full shell that stayed there a learned potential proposed more. The lowest form at the site was taken, which needn't be the lowest in the cell. Where hops were searched, it then settled, step by step, into any lower minimum that it reaches with its electrons kept, either over less than 0.2 eV or, if that minimum is no hop away, by a way no higher than its lowest hop. Values are for the settled form unless they say otherwise. H was searched throughout one sphere, of radius 3.5 Å about an O, so its forms lie at different places. At +1 it's a hydroxyl. At −1 it was searched as H⁻ on metal, and separately as a hydroxyl beside two electrons that metals trap within 4.2 Å of the H, and a level takes the lower of those in each method unless it says otherwise. That second search mostly began by drawing two metals together as the O between them made way. It had no learned potential, hops or settling, so how fast its form arises is unknown, and charge 0 wasn't started from it. A formation energy has the Fermi level at the conduction edge, counts O from ½O₂ and H from ½H₂ at rest, and has Kumagai and Oba's correction for a charge's images. A level (q/q′) is the Fermi level at which those charges tie. Levels are counted from the same method's conduction edge in the perfect cell, with its atoms at rest, so a negative one is in the gap and a positive one in the band. That edge is at Γ, from a 2×2×2 mesh. Electrons that spread over more than a quarter of the atoms are the band's, and give no value. Atoms' shares and charges, lengths and harmonic wavenumbers are r²SCAN's. A free energy adds the ideal gas and three modes for each atom that comes or goes, and no other change in the film's vibrations or edges. To see whether the glass itself had relaxed, each full shell's form was undone, with any missing O put back in the best of up to 25 holes. A form one hop away wasn't, and may include such a gain. It's the end of one of the lowest few hops, and others may end lower. In, Ga and Zn count as bonded to O within 2.65, 2.35 and 2.5 Å, and to H within 2.45, 2.2 and 2.25. A bond to O is broken or made if it passes that by 0.15 Å on both sides. Coordinates are in Å from the O, the vacant site, the H or the middle of two H.", "film's_making": "The film is modelled by 7 cubic, periodic and stoichiometric cells of 162 atoms, with no surface and no hydrogen of their own. A learned potential cooled each from a melt, at 10 K/ps from 1,900 to 700 K, at no pressure. 5 more of this film's cells were dropped for beginning to crystallise. r²SCAN relaxed the cells to zero pressure, though a cube keeps a shear stress of about 1 GPa, and aged them: it put a vacancy (neutral, and +2) or a proton at each O, or a hydride beside each metal atom, relaxed, undid that and relaxed again, and kept any form that was over 0.04 eV lower with no O–O or metal–metal bond. A wider search can still find lower ones. A sputtered or ALD film isn't made so, and its structure may differ.", "known_errors": "At 34 sites r²SCAN's search was repeated with twice the effort and another seed. Of their 60 forms, 49 kept their energy within 0.05 eV. Seven came out lower, by up to 0.4 eV (about 30% of r²SCAN's gap), and four higher, by up to 0.75. Forms in five compositions were relaxed again in cells eight times as large, in r²SCAN at the lower cutoff and with no new search. Some bare vacancies then gave their electrons to the band, and fell by 0.4 to 1.5 eV (30% of r²SCAN's gap or more), so the small cell can hold forms that a film wouldn't. They were all three neutral ones whose filled level lay within 0.3 eV of the conduction edge, three of 13 from there to 0.7, and seven of nine at +1 within 0.6, but none of 13 deeper forms. With electrons kept at the defect, 39 levels moved by 0.05 eV (root mean square; 4% of that gap), and 81 formation energies by 0.06, but 20 others, in which more than five atoms move over 0.5 Å, by 0.18 (15%). At the same structures, 16 r²SCAN levels differed in VASP by 0.04 eV, and 40 formation energies by 0.07 (root mean squares; 3 and 5% of the gap). From each method's conduction edge, 29 levels lay on average 0.57 eV higher in r²SCAN than in the RPA with G₀W₀'s edge, and 0.40 higher in HSE06 (19 and 14% of G₀W₀'s gap). DD-PBE0's and HISS's differed from the RPA's by 2 and 5% of it (root mean squares), though their gaps are 17% wider. Those tests were made before the hydroxyl was searched at −1. With about twice the starts its energy stayed within 0.05 eV at 17 of 24 sites, fell at six, by up to 0.3 eV (about 25% of r²SCAN's gap), and rose at one, by 0.4. A site then also starts from the whole cell's other minima, which lowered about one in eight, by a median of 0.3 eV and up to 1.2. Others may be missed by as much. In cells eight times as large, 20 forms with two electrons trapped beside one H were relaxed again too. Five of the nine whose filled level lay over r²SCAN's conduction edge or within 0.3 eV of it gave them to the band, but none of 11 deeper ones. With their electrons kept, their levels moved by 0.05 eV (root mean square; 3% of r²SCAN's gap). With the hydroxyl, 13 r²SCAN levels differed in VASP by 0.02 eV (2% of the gap), and 11 lay on average 0.57 eV over the RPA's, HSE06's 0.36 over, DD-PBE0's 0.04 under and HISS's 0.06 over (19, 12, 1 and 2% of G₀W₀'s gap). The correction for images puts its whole charge at the H, which by a model of two point charges lowers its level by about 0.02 eV.", "lab_check": "We found no measured thermodynamic level or formation energy of this defect in an amorphous film, so those and their trends with composition are unchecked. r²SCAN and HSE06 make H a shallow donor in crystalline ZnO, In₂O₃ and β-Ga₂O₃, as H or muonium is observed to be, while DD-PBE0 and HISS put its (+1/−1) level 0.3 eV under β-Ga₂O₃'s conduction edge. In dense amorphous InGaZnO₄ each method makes the lowest H⁺ stabler than the lowest H⁻ up to the conduction edge, in all eight cells, and in HSE06 no neutral atom was stable at any of 58 sites, as measured carriers and muons imply. A hydroxyl beside two trapped electrons, which was searched after that check, is stabler than the cell's lowest H⁺ at the edge in one of them in DD-PBE0 and HISS, and in none in r²SCAN or HSE06. With no bar set, H⁻'s filled level there (at the 50 or so sites where it stood out from the valence band) was on average 27% shallower in HSE06 than a measured state that grows with H but may be OH's, and 3 to 6% deeper in HISS and DD-PBE0. Five of hydrogen's harmonic wavenumbers in crystalline ZnO and In₂O₃ were 5.3% from measured ones in r²SCAN (root mean square, with the stretches' anharmonicity taken out), which just misses our bar of 5%. HSE06's gap of amorphous InGaZnO₄ is 21% under measured ones, and DD-PBE0's and HISS's are 8 to 9% over.", "cell": {"atoms": "In36 Zn36 O90", "side_Å": 12.77, "film's_density_g/cm³": 6.32}, "site": "cell 2, site 93, an O that was chosen at random, apart from its cell's others", "cell's_gap_eV": {"r²SCAN": 0.89, "HSE06": 2.0, "DD-PBE0": 2.66, "HISS": 2.88, "HSE06, relaxed": 2.04}, "calculated_static_permittivity_in_the_correction": 14.6, "charges": [{"charge": "+1", "starting_structures": "55, of which 9 went to another place or bonding", "hydrogen_is": "a hydroxyl", "hydrogen": [{"nearest_O_Å": 0.97, "next_O_Å": 2.49, "between_those_O_Å": 3.35, "nearest_O's_metals": "Zn at 2.04 Å (4 O), Zn at 2.05 Å (4 O), In at 2.24 Å (6 O)", "Bader_charge_e": 0.58}], "from_the_chosen_site_Å": 3.07, "film's_change": {"furthest_move": "In by 0.61 Å", "move_over_0.5_Å": "1 In and 1 Zn", "bonds_broken": "1 In–O and 1 Zn–O", "bonds_made": "1 In–O and 1 Zn–O"}, "atoms_within_3.5_Å_xyz": "H 0.00 0.00 0.00; O -0.79 0.49 -0.28; O 2.18 -1.03 -0.61; Zn -2.00 0.59 1.37; Zn -1.53 -0.40 -1.97; O -0.80 -2.15 -1.41; In 2.45 1.00 -0.77; O 2.09 1.47 1.29; O 0.20 -2.21 1.84; O -0.62 0.73 2.73; In -0.87 2.55 -1.18; In -1.46 -2.63 0.76; Zn 0.43 2.28 2.16; O 1.22 2.41 -1.78; O -2.81 -1.14 1.18; In 1.20 -2.70 -1.54; O -0.75 3.14 0.86; Zn 0.35 -0.95 3.27; O -0.98 1.18 -3.10", "H's_wavenumbers_cm⁻¹": [3652, 838, 712], "formation_energy_eV": {"r²SCAN": -1.13, "HSE06": -1.06, "DD-PBE0": -0.76, "HISS": -0.84, "HSE06, relaxed": -1.01}, "of_which_the_images'_correction_in_r²SCAN_eV": 0.1, "to_add_for_a_free_energy_eV": {"for its H, against 0.05 bar of H₂": {"100 °C": 0.44}}}, {"charge": "0", "searched_without": "any start from the hydroxyl beside trapped electrons, which with one electron may be a form too, and the lowest", "starting_structures": "2, of which 1 gave electrons to the conduction band", "hydrogen_is": "H on metal", "hydrogen": [{"nearest_O_Å": 2.492, "its_metals": "Zn at 1.72 Å (4 O), Zn at 1.78 Å (4 O), In at 2.43 Å (5 O)", "Bader_charge_e": -0.31}], "from_the_chosen_site_Å": 2.48, "film's_change": {"furthest_move": "O by 2.04 Å", "move_over_0.5_Å": "2 O, 1 Zn and 1 In", "bonds_broken": "2 In–O and 2 Zn–O", "bonds_made": "2 In–O and 2 Zn–O"}, "formation_energy_eV": {"r²SCAN": 2.13, "HSE06": 2.55, "DD-PBE0": 2.56, "HISS": 2.68}}, {"charge": "−1", "searched_as": "H⁻ on metal", "starting_structures": "45, of which 15 gave electrons to the conduction band and 5 went to another place or bonding", "hydrogen_is": "H on metal", "hydrogen": [{"nearest_O_Å": 2.666, "its_metals": "Zn at 1.69 Å (3 O), Zn at 1.84 Å (4 O), In at 2.20 Å (5 O)", "Bader_charge_e": -0.48}], "from_the_chosen_site_Å": 2.62, "film's_change": {"furthest_move": "O by 2.13 Å", "move_over_0.5_Å": "1 O, 1 Zn and 1 In", "bonds_broken": "2 In–O and 2 Zn–O", "bonds_made": "2 In–O and 1 Zn–O"}, "atoms_within_3.5_Å_xyz": "H 0.00 0.00 0.00; Zn -0.77 -0.04 1.51; Zn -0.14 -0.98 -1.55; In 0.25 1.95 -0.99; O 1.87 -0.82 -1.72; O 0.40 2.43 1.09; O -1.89 1.69 -0.99; O -1.59 -1.77 1.51; O 0.08 0.82 -2.88; O -2.08 -1.20 -1.81; O 0.52 0.07 2.98; O 0.32 -2.91 -0.97; Zn 1.60 1.60 2.41; Zn -2.95 -1.56 0.09; O -2.27 1.08 2.20; O 2.40 1.87 -1.45; In 3.43 0.24 -0.52", "H's_wavenumbers_cm⁻¹": [1402, 901, 679], "highest_filled_Kohn–Sham_level_with_over_8%_on_H,_where_near_or_over_the_valence_edge_eV": {"HSE06": -1.8, "DD-PBE0": -2.47, "HISS": -2.64, "HSE06, relaxed": -1.85}, "formation_energy_eV": {"r²SCAN": 1.33, "HSE06": 1.1, "DD-PBE0": 0.8, "HISS": 0.57, "HSE06, relaxed": 1.08}, "of_which_the_images'_correction_in_r²SCAN_eV": 0.09, "to_add_for_a_free_energy_eV": {"for its H, against 0.05 bar of H₂": {"100 °C": 0.3}}}, {"charge": "−1", "searched_as": "a hydroxyl beside two trapped electrons", "starting_structures": "95, of which 73 gave electrons to the conduction band, 6 went to another place or bonding and 3 trapped their charge elsewhere in the film. The structure given was relaxed from a minimum of another search in this cell", "hydrogen_is": "a hydroxyl", "hydrogen": [{"nearest_O_Å": 0.977, "next_O_Å": 2.04, "between_those_O_Å": 2.85, "nearest_O's_metals": "Zn at 2.03 Å (4 O), In at 2.23 Å (6 O), In at 2.23 Å (6 O)", "Bader_charge_e": 0.58}], "trapped_electrons": {"of_the_highest_filled_level": "In with 4 O has 22% (and gains 0.72 e), Zn with 4 O has 13% (and gains 0.26 e)", "closest_of_those_metals": "In–Zn at 2.70 Å, against 3.34 in the perfect film"}, "from_the_chosen_site_Å": 2.58, "film's_change": {"furthest_move": "O by 1.66 Å", "move_over_0.5_Å": "2 O, 1 Zn and 1 In", "bonds_broken": "2 In–O and 2 Zn–O", "bonds_made": "2 In–O and 2 Zn–O"}, "atoms_within_3.5_Å_xyz": "H 0.00 0.00 0.00; O 0.29 -0.21 -0.91; O -0.50 1.64 1.11; Zn 0.89 1.73 -1.12; Zn 0.94 0.45 2.18; O -2.37 -0.82 0.36; In -1.70 -0.71 -1.78; Zn -1.11 -2.09 1.23; O 2.30 1.53 0.12; O -0.63 -0.78 2.66; Zn -2.02 0.67 1.89; In 1.16 -2.18 -1.43; O 0.42 -2.99 0.41; O 2.40 -0.87 1.88; O -2.64 1.09 -1.45; O -0.40 3.08 -1.41; In 3.45 -0.13 -0.08; O -0.66 -2.45 -2.41", "H's_wavenumbers_cm⁻¹": [3523, 862, 752], "trapped_electrons'_Kohn–Sham_level_eV": {"r²SCAN": 0.0, "HSE06": -0.51, "DD-PBE0": -1.14, "HISS": -0.95}, "formation_energy_eV": {"r²SCAN": 0.69, "HSE06": 0.53, "DD-PBE0": 0.23, "HISS": 0.29}, "of_which_the_images'_correction_in_r²SCAN_eV": 0.06, "to_add_for_a_free_energy_eV": {"for its H, against 0.05 bar of H₂": {"100 °C": 0.43}}, "relaxed_at_+1,_in_r²SCAN_at_the_lower_cutoff": {"over_the_form_given_at_+1_eV": 0.5, "film's_furthest_atom_from_its_first_place_Å": 1.13}}], "level_(+1/−1)_from_the_conduction_edge_eV": {"r²SCAN": 0.91, "HSE06": 0.79, "DD-PBE0": 0.5, "HISS": 0.57}, "that_level_with_each_form_at_−1_eV": {"searched as H⁻ on metal": {"r²SCAN": 1.23, "HSE06": 1.08, "DD-PBE0": 0.78, "HISS": 0.71, "HSE06, relaxed": 1.05}, "searched as a hydroxyl beside two trapped electrons": {"r²SCAN": 0.91, "HSE06": 0.79, "DD-PBE0": 0.5, "HISS": 0.57}}, "stable_charge_at_the_conduction_edge,_before_any_hop": {"r²SCAN": "+1", "HSE06": "+1", "DD-PBE0": "+1", "HISS": "+1"}, "those_methods_agree_on_it": true, "repeats": [{"method": "Exact exchange with RPA correlation in our DFT code, on r²SCAN's orbitals, with a screening cutoff of 200 eV and at the same k-point and structures. The program warns of so coarse a mesh, but in one InGaZnO₄ cell a 2×2×2 one moved a level and two barriers by under 0.01 eV (about 1% of a barrier). The gap and the edge are G₀W₀'s, on r²SCAN, with a 2×2×2 mesh and a screening cutoff of 100 eV, and the images' correction is r²SCAN's.", "cell's_gap_eV": 2.32, "level_(+1/−1)_with_the_first_form_at_−1,_from_the_conduction_edge_eV": 0.72}], "notes": ["At charge 0, in relaxed HSE06, the electrons lie in the conduction band, so there is no value.", "At charge 0, the program warns of unconfirmed_state in HSE06, DD-PBE0 and HISS.", "At charge 0, the program warns of gap_may_close in relaxed HSE06.", "At charge 0, relaxing in HSE06 led to another structure, with a move of 1.5 Å, so that has no value.", "In the first form at −1, the film doesn't go back once the defect is undone, but in r²SCAN stays 0.28 eV over where it began.", "In the second form at −1, in r²SCAN, the highest filled level lies over the conduction edge or within 0.3 eV of it, so in a larger cell the band may take its electrons.", "In the second form at −1, relaxing in HSE06 led to another structure, with a move of 1.2 Å, so that has no value.", "In the second form at −1, the film doesn't go back once the defect is undone, but in r²SCAN stays 0.18 eV over where it began."], "note_on_the_runs": "A run of rough relaxations has up to four, with the time of all and the steps of the longest.", "run_times": ["rough r²SCAN relaxations of a search, in our DFT code, 32 runs (162 to 163 atoms): 50 to 576 s each on 8 vCPUs (AMD EPYC, Intel Xeon).", "relaxations with a learned potential, and not DFT, 2 runs (163 atoms): 7 to 8 s each on one shared H100.", "r²SCAN relaxation and single point, in our DFT code, 8 runs (162 to 163 atoms): 142 to 616 s each on 8 vCPUs (AMD EPYC, Intel Xeon).", "single points in HSE06, DD-PBE0, HISS, with the search for lower states, in our DFT code, 4 runs (162 to 163 atoms): 39 to 182 s each on one H200.", "HSE06 relaxation and single point, in our DFT code, 4 runs (162 to 163 atoms): 19 to 59 s each on one H200.", "r²SCAN force constants by finite differences, in our DFT code, 3 runs (163 atoms): 228 to 463 s each on 8 vCPUs (AMD EPYC).", "the molecule H₂ in each method, in our DFT code (2 atoms): 56 s on one H200.", "rough r²SCAN relaxations of a search, in our DFT code, 26 runs (162 to 163 atoms): 110 to 2,229 s each on 4 vCPUs (AMD EPYC, Intel Xeon).", "single points in HSE06, DD-PBE0, HISS, with the search for lower states, in our DFT code (163 atoms): 45 s on one H100.", "HSE06 relaxation and single point, in our DFT code (163 atoms): 23 s on one H100.", "single point with r²SCAN, then GW, in our DFT code (162 atoms): 49 s on one H200.", "single point with r²SCAN, then the RPA, in our DFT code, 2 runs (163 atoms): 82 to 87 s each on one H200.", "single points in r²SCAN, HSE06, DD-PBE0, HISS, with the search for lower states, in our DFT code (162 atoms): 122 s on one H200.", "single points in HSE06, with the search for lower states, in our DFT code (162 atoms): 38 s on one H200."]}